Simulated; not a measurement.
{"formula": "Ca4RhAg", "space_group": "C2/c", "property": "surface energy and work function", "of": {"face": "(1 1 -1)", "termination": "Ca, with Ca at 1.22 Å beneath it as cut"}, "method": {"name": "r²SCAN on a slab", "program": "dft", "known_error": "In our r²SCAN tests, work functions were 0.2 eV too low on average and up to 0.7 (37 faces of 16 crystals), and five elements' mean surface energies within 21% of measurement; compounds' are untested."}, "notes": ["The surface stress is rough: in our test on one face of a metal, it went from 0.8 to 1.9 N/m with the mesh and the thickness.", "The cut isn't flat, but goes round some atoms.", "The cut breaks 19.7 Ca–Ca (3.46 to 3.77 Å), 6.6 Ca–Rh (2.89 to 2.99 Å), 3.3 Ca–Ag (3.29 Å) and 1.6 Rh–Rh (3.23 Å) bonds per nm², for the two new faces together.", "The slab is bare and stoichiometric. A learned potential (PET-OMat) chose its cut and starting positions, from which r²SCAN relaxed it. A reconstruction may have been missed, and no other thickness was tried."], "structure": {"cell": {"a": 9.346, "b": 13.703, "c": 6.463, "beta": 122.2}, "sites": [["Ca", "8f", 0.1176, 0.1711, 0.0898], ["Ca", "8f", 0.2111, 0.4386, 0.2854], ["Rh", "4e", 0, 0.0008, 0.25], ["Ag", "4e", 0, 0.6369, 0.25]], "relaxed_in": "r²SCAN", "starting_structure": "a calculated one from the Alexandria database", "slab": {"atoms": 24, "thickness_A": 11.5, "surface_cell": {"a": 8.05, "b": 8.29, "gamma": 114.4}}}, "values": {"surface_energy_J_per_m2": 0.68, "work_function_eV": 2.67, "tensile_surface_stress_averaged_over_directions_N_per_m": 0.2, "outer_atoms_move_out_from_slab_middle_A": {"Ca": -0.12}}, "ground_state": {"method": "r²SCAN", "program": "dft", "energy_above_hull_meV_per_atom": 0, "magnetic_order": "none"}, "notes_on_the_results": {"notes": ["Another cut of this face gives 0.65 J/m², as the mean of its two sides."]}, "run_times": {"this_property": ["The learned potential PET-OMat, first guess at the structure, which DFT may not use (12 atoms): 9 s on 4 vCPUs (AMD EPYC).", "The learned potential PET-OMat, screening and relaxations of candidate slabs, 3 runs (at most 112 atoms): from 47 s (1 face) to 3.5 min (14 faces) on 16 vCPUs, summing to 5.6 min.", "r²SCAN relaxation in a fixed cell, 4 runs (24 atoms, cell with vacuum): from 32 s (30 k-points, 5 steps) to 62 s (25 k-points, 5 steps) on 16 vCPUs (AMD EPYC), summing to 3.0 min.", "r²SCAN single point, 7 runs: from 28 s (24 atoms, 63 k-points, cell with vacuum) to 79 s (24 atoms, 49 k-points, cell with vacuum) on 16 vCPUs, summing to 5.7 min.", "Together these used 3.8 vCPU-hours.", "These runs were for 4 cuts of its faces together."]}}